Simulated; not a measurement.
{"formula": "Ni4PtCu15", "space_group": "P4/mmm", "property": "orbital make-up of the electronic states", "method": {"name": "r²SCAN, with Löwdin's projections of the states", "program": "our DFT code", "known_error": "In our tests on 61 crystals, our DFT code and VASP agreed within 0.05 eV on a centre and 1 point on a share nine times in ten, but another choice of orbitals often changes a share by 10 to 60% of itself, and typically moves a centre by 0.1 eV, or by 0.3 for an early metal's d and 0.7 for a metal's p."}, "notes": ["Our DFT code projects the states on free atoms' orbitals, made orthogonal by Löwdin's method, and our own script averages over energy, so counts and shares are approximate.", "A shell's centre is the mean energy of the middle 80% of its filled states, over all its element's atoms, and its marks are the means around their 10% and 90% points. Its count includes its share of the bonds, so a formally empty shell has one too.", "Energies are from the Fermi level, and states are counted down to −12 eV. A shell may have gaps between its marks, so its centre is a mean and needn't be a level. Weight in a distant band can pull a mark far out, and the centre too.", "Densities of states are of both spins, and are converged to about 5%, except beside narrow peaks and in dips. Those at the Fermi level are averaged over about 0.1 eV, so beside a steep edge they take in its tail.", "The rest of the states lies in shells that aren't named, such as most elements' outer s, or in no orbital, as between the atoms. Most metals' empty p shells aren't projected on, so their neighbours' counts and shares take in part of that weight.", "These states are calculated without spin–orbit coupling, which would split Pt 5d."], "structure": {"cell": {"a": 3.586, "c": 17.759}, "sites": [["Ni", "2g", 0, 0, 0.2057], ["Ni", "2g", 0, 0, 0.4019], ["Pt", "1a", 0, 0, 0], ["Cu", "1c", 0.5, 0.5, 0], ["Cu", "2e", 0, 0.5, 0.5], ["Cu", "2h", 0.5, 0.5, 0.2059], ["Cu", "2h", 0.5, 0.5, 0.402], ["Cu", "4i", 0, 0.5, 0.1075], ["Cu", "4i", 0, 0.5, 0.3039]], "relaxed_in": "r²SCAN", "starting_structure": "a calculated one from the Alexandria database"}, "values": {"filled_shells": {"Ni 3d": {"electrons_per_atom": 9.0, "centre_eV": -1.22, "lower_mark_eV": -3.5, "upper_mark_eV": -0.4}, "Pt 5d": {"electrons_per_atom": 9.3, "centre_eV": -3.25, "lower_mark_eV": -5.5, "upper_mark_eV": -0.9}, "Cu 3d": {"electrons_per_atom": 9.8, "centre_eV": -2.79, "lower_mark_eV": -4.4, "upper_mark_eV": -1.2}}, "states_at_the_fermi_level_per_eV_per_atom": 0.52, "mean_states_per_eV_per_atom_in_ranges_from_the_fermi_level": {"−1.5 to 0 eV": 1.66, "−0.3 to 0 eV": 0.71, "0 to 0.3 eV": 0.36, "0 to 1.5 eV": 0.28}, "shares_at_the_fermi_level_percent": {"Cu 3d": 30, "Ni 3d": 28, "Pt 5d": 3, "the rest": 39}, "states_at_the_fermi_level_per_eV_per_atom_of_its_element": {"Ni 3d": 0.72, "Pt 5d": 0.35, "Cu 3d": 0.21}}, "ground_state": {"method": "r²SCAN", "program": "our DFT code", "energy_above_hull_meV_per_atom": 33, "magnetic_order": "none"}, "notes_on_the_results": {"notes": ["Within 1.5 eV of the Fermi level the density of states, per eV and atom and averaged over about 0.1 eV, is highest (3.40) at −0.80 eV. It stays above half of that from −0.97 to −0.53 eV. Within 1.5 eV of the Fermi level it is lowest (0.20) at +0.70 eV."]}, "run_times": {"this_property": ["Our DFT code, r²SCAN single point with density of states (20 atoms, 300 k-points, 1,296-point k-mesh for the density of states): 79 s on 16 vCPUs (Intel Xeon)."]}}